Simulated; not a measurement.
{"formula": "V5Mo4Co", "space_group": "P4/mmm", "property": "optical response and colour of a metal", "method": {"name": "r²SCAN", "program": "dft", "known_error": "In our tests on 21 metals, its reflectance near 633 nm missed the measured one by 4 percentage points in the median, but by 19 to 28 in copper, TiN and AuAl₂, and in an earlier test by 38 in VN."}, "notes": ["The spectrum is that of independent particles, without local fields or spin–orbit coupling. The free electrons' damping isn't calculated, but taken as 0.1 eV. The transitions between bands are smeared by 0.1 eV, and their lifetimes, which would smooth peaks and dips, are left out.", "A reflectance is a flat surface's at normal incidence, and the colour is that of its mirror reflection in daylight. They and ε are means over polarisations. The film is free-standing and has that mean ε, and the sunlight is AM1.5G. The sphere is far smaller than the wavelength, and a value for a range is a mean over photon energy. The dip is the lowest clear local minimum from 390 to 750 nm, and its place is only rough.", "These are the figures of the magnetic order that is given, and can change much with that order. The plasma energy and colour can be far off if the moments are false.", "The lowest plasmon is taken as the first energy at which ε₁ rises through zero with an ε₂ under 2, or under 5 if that zero is sharp. The strongest peak of energy loss can lie far higher. Over 8 eV ε₁ often grazes zero, so the plasmon can be many eV wide, and another zero could have counted. Its energy hasn't been tested against measurement.", "The remaining notes are on the crystal's structure and ground state.", "r²SCAN puts the magnetic metals Cr, Fe and Co too low in energy beside many of their compounds, so one that has been made can seem unstable, most of all where that element is among its competing phases.", "r²SCAN can give a metal moments that are too large, or that the real one lacks, and can choose the wrong order."], "caution": "The crystal's structure or ground state is in some doubt; see the notes after the results.", "values": {"unscreened_plasma_energy_of_free_electrons_eV": 5.51, "least_unscreened_plasma_energy_over_polarisations_eV": 4.41, "polarisation_of_plasmon_and_onset": "across c", "lowest_plasmon_eV": 11.59, "interband_onset_eV": null, "reflectance_percent": {"450 nm": 57, "550 nm": 58, "633 nm": 61, "650 nm": 61}, "permittivity_at_633_nm": {"ε1": -2.7, "ε2": 29}, "dip_in_reflectance": {"wavelength_nm": 430, "reflectance_percent": 57}, "interband_ε2": {"0.5 eV": 123, "0.75 eV": 57, "1 eV": 54, "1.25 eV": 41, "1.5 eV": 31, "2 eV": 28, "3 eV": 25, "5 eV": 15}, "plasmonic_quality_−ε1/ε2_at_633_nm": 0.09, "colour_CIELAB": {"L*": 81, "a*": 1, "b*": 1, "C*": 2}, "sunlight_absorbed_by_an_opaque_piece_percent": 34, "daylight_through_a_10_nm_film_percent": 16, "width_of_hyperbolic_range_eV": 0.0, "absorption_of_a_small_sphere_in_water_um2_per_um3": {"400 to 700 nm": 9.9, "700 to 1350 nm": 3.7}, "mean_interband_ε2_from_800_to_2500_nm": 54}, "structure": {"cell": {"a": 3.04, "c": 15.01}, "sites": [["V", "1a", 0, 0, 0], ["V", "2g", 0, 0, 0.2053], ["V", "2g", 0, 0, 0.4064], ["Mo", "2h", 0.5, 0.5, 0.102], ["Mo", "2h", 0.5, 0.5, 0.307], ["Co", "1d", 0.5, 0.5, 0.5]], "relaxed_in": "r²SCAN", "starting_structure": "a calculated one from the Alexandria database"}, "ground_state": {"method": "r²SCAN", "program": "dft", "energy_above_hull_meV_per_atom": 36, "magnetic_order": "ferromagnetic", "kind_of_order_is_decided_in_this_method": false}, "notes_on_the_results": {"notes": ["The free electrons' plasma energy is 5.51 eV (6.0 across c and 4.4 along c). The plasmon is given for light polarised across c, where the crystal conducts best. That polarisation's ε₁ first rises through zero at 2.24 eV, but with an ε₂ of 26 that is too damped to count as a plasmon. The lowest zero that is sharp, or has little loss, is the plasmon at 11.59 eV.", "Up to 8 eV, the mean ε₂ of the transitions between bands has a local peak of 4.5 at 7.6 eV. For light polarised across c, the ε₂ of the transitions between bands is already over 1 at 0.3 eV, the lowest energy that is looked at, so no onset is given. A clear window, in which it stays under 1 just above the plasmon, is looked for only where the plasmon lies under 5 eV.", "The absorption of a small sphere of it in water has no strong, clear peak between 0.5 and 5 eV, but rises to 28 μm² per μm³ by 5 eV. The sphere's plasmon needs ε₁ near −3.5 and a small ε₂.", "From 2.68 eV to 3.19 eV, ε₁ is negative for one polarisation and positive for another, and that is the widest of several such stretches. But to count as hyperbolic it has to be larger in size than ε₂ in both, and no such range is 0.05 eV wide. Within that stretch it comes nearest at 3.06 eV, where ε is −1.3 + 25i across c and 1.2 + 25i along c.", "The remaining notes are on the crystal's structure and ground state.", "The magnetic order is undecided, since the lowest states are too close to rank with confidence."]}, "run_times": {"this_property": ["r²SCAN single point with independent-particle optics (10 atoms, 1,024 k-points, 166 bands, k·p interpolation between the k-points, spin-polarised): 2.6 min on 16 vCPUs (Intel Xeon)."]}}